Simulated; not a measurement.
{"formula": "YbFeGe", "space_group": "C2/m", "property": "altermagnetism and spin splitting", "method": {"name": "r²SCAN", "program": "dft", "known_error": "Its classing of a given order agreed with a second analysis for all 137 antiferromagnets in our tests, so it is as sure as the calculated order and structure."}, "notes": ["The values leave out spin–orbit coupling.", "The remaining notes are on the crystal's structure and ground state.", "A real form can lie above another if it is made at high pressure or temperature. DFT can also misrank two forms, as r²SCAN puts rutile above anatase, and hcp Co above bcc.", "r²SCAN binds trivalent Yb too weakly, by about 0.6 eV for each Yb atom beyond its usual error, and divalent YbCl₂ by 0.4, in our tests against measurement. It also puts Yb's filled 4f levels too high, which narrows the gap of a compound of divalent Yb or closes it. r²SCAN puts the magnetic metals Cr, Fe and Co too low in energy beside many of their compounds, so one that has been made can seem unstable, most of all where that element is among its competing phases.", "r²SCAN can give a metal moments that are too large, or that the real one lacks, and can choose the wrong order."], "caution": "The crystal's structure or ground state is in some doubt; see the notes after the results.", "structure": {"cell": {"a": 10.568, "b": 3.874, "c": 6.975, "beta": 125.05}, "sites": [["Yb", "4i", 0.0631, 0, 0.2921], ["Fe", "4i", 0.2852, 0, 0.9237], ["Ge", "4i", 0.351, 0, 0.3261]], "relaxed_in": "r²SCAN", "starting_structure": "a calculated one from the Materials Project"}, "values": {"is_altermagnet": false, "largest_spin_moment_within_a_sphere_μB": 2.77}, "ground_state": {"method": "r²SCAN", "program": "dft", "energy_above_hull_meV_per_atom": 233, "magnetic_order": "antiferromagnetic"}, "notes_on_the_results": {"notes": ["In the calculated order, spins are parallel out to 4.02 Å, and opposed in all of the Fe–Fe pairs at 5.51 Å and in none at 5.59 Å. The real crystal's pattern can be another.", "It isn't an altermagnet, since a translation takes one spin's atoms to the other's, which makes the two spins' bands the same at every k-point. None of the orders that were searched is one.", "The remaining notes are on the crystal's structure and ground state.", "Started from a learned potential's guess instead, DFT relaxes the crystal into another form, with space group C2/m and 18.79 Å³ per atom, which is 15 meV per atom lower.", "Another structure of this formula, one built by analogy in space group P4/nmm, lies 149 meV per atom below the crystal.", "Spin–orbit coupling takes the ground state's density of states at the Fermi level from 1.09 to 2.08 per eV per atom. So large a change may come from a sharp peak, and is then unreliable."]}}